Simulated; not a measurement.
{"formula": "ZnS", "space_group": "P6_3mc", "property": "the elastic constants, and the bulk, shear and Young's moduli", "method": {"name": "small strains, starting from the crystal as relaxed in r²SCAN", "program": "our DFT code", "run_in": "r²SCAN", "as_run": ["Our DFT code strained the relaxed crystal, in r²SCAN."], "in_general": "The cell is strained slightly along each independent direction, its atoms are relaxed, and the elastic constants are read from the stresses, in the ground state's own method and magnetic order. The moduli are Hill's means for a dense polycrystal at 0 K. They say how a perfect crystal gives at first, and nothing of when it yields or breaks. Our DFT code, VASP or ABINIT gives the forces and stresses, and our own scripts fit the constants to them. Outside our DFT code they also relax the atoms, and they correct VASP's stress for its cutoff."}, "notes": ["Our DFT code strained the relaxed crystal, in r²SCAN."], "structure": {"cell": {"a": 3.806, "c": 6.245}, "sites": [["Zn", "2b", "1/3", "2/3", 0], ["S", "2b", "1/3", "2/3", 0.3743]], "relaxed_in": "r²SCAN", "starting_structure": "a measured one from the Crystallography Open Database"}, "values": {"bulk_modulus_in_GPa": 78, "shear_modulus_in_GPa": 35, "Young's_modulus_in_GPa": 92}, "notes_on_the_results": {"notes": ["Elastic constants in GPa (atoms relaxed under strains of about 1%, x along a and y in the plane of a and b): C₁₁ = 128, C₁₂ = 58.8, C₁₃ = 44.8, C₃₃ = 152, C₄₄ = 29.6.", "A polycrystal, by Hill's mean: bulk modulus 78.2 GPa, shear modulus 35.3 GPa, Young's modulus 92.0 GPa, Poisson's ratio 0.30."]}, "run_times": {"this_calculation": ["Our DFT code, r²SCAN relaxation in a fixed cell for the elastic constants, 4 runs (4 atoms, 320 k-points, 3 steps): 6 to 15 s each on 4 vCPUs, summing to 43 s."]}}